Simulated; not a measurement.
{"formula": "La2IrGa", "space_group": "P2_1/m", "property": "Bader charges", "method": {"name": "r²SCAN, with Bader's analysis of the density", "program": "our DFT code", "known_error": "In our tests on over 100 crystals, our DFT code's and VASP's mean charges of an element differed by 0.01 e in the median, and by about 0.3 e at most, in perchlorates, where our DFT code's match a calculation with all the electrons."}, "notes": ["A Bader charge is not an oxidation state: in a salt it's usually smaller, and in an alloy it also counts how the atoms share the space.", "Our own script averages the atoms' charges, and gives any maximum of the density on a bond between two like atoms of a non-metal or metalloid to those atoms.", "Electrons between the atoms, as in an electride, count as an atom's unless the density has a maximum there.", "The values leave out spin–orbit coupling."], "structure": {"cell": {"a": 6.294, "b": 4.014, "c": 8.894, "beta": 110.5}, "sites": [["La", "2e", 0.1879, 0.25, 0.4063], ["La", "2e", 0.7264, 0.25, 0.9518], ["Ir", "2e", 0.1137, 0.25, 0.7913], ["Ga", "2e", 0.6548, 0.25, 0.2867]], "relaxed_in": "r²SCAN", "starting_structure": "a calculated one from the Alexandria database"}, "values": {"mean_charges_e": {"La": 1.29, "Ir": -1.81, "Ga": -0.76}, "mean_basin_volumes_Å3": {"La": 24.6, "Ir": 29.9, "Ga": 26.3}}, "ground_state": {"method": "r²SCAN", "program": "our DFT code", "energy_above_hull_meV_per_atom": 38, "magnetic_order": "none"}, "run_times": {"this_property": ["Our DFT code, r²SCAN single point with Bader charges (8 atoms, 420 k-points): 14 s on 16 vCPUs (AMD EPYC)."]}}